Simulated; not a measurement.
{"formula": "ZrTiTaNb", "space_group": "F-43m", "property": "magnetic ground state among collinear orders", "method": {"name": "r²SCAN", "program": "dft", "known_error": "On metals with no moment on V to Ni or in an f shell in our tests, it told rightly whether a magnet has a net moment or is an antiferromagnet in 4 of 7, gave moments to 7 of 18 that have no magnetic order, and made weak magnets' moments several times too large. Its competing phases and elements may have used any of our builds. Put on one zero, their energies agreed within 0.13 meV per atom in nine of ten, but about one magnetic run in fifty ended in another state."}, "notes": ["The moments are spins alone, and a site's is that within a sphere whose radius is about 0.4 of its atom's shortest bond.", "The values with spin–orbit coupling rest on a further run, with no atom moved and the spins started along c. All the others leave it out.", "The polarisation is averaged over about 0.1 eV.", "r²SCAN can give a metal moments that are too large, or that the real one lacks, and can choose the wrong order."], "caution": "Some of these results are doubtful; see the notes after them.", "values": {"magnetic_order": "ferromagnetic", "kind_of_order_is_decided_in_this_method": true, "net_moment_μB_per_formula_unit": 1.54, "magnetisation_T": 0.24, "site_moments_μB": {"Zr": 0.22, "Ti": 1.14, "Ta": 0.22, "Nb": -0.48}, "spin_polarisation_at_fermi_level_percent": 21, "with_spin_orbit": {"sizes_of_spin_moments_μB": {"Zr": 0.21, "Ti": 1.12, "Ta": 0.22, "Nb": 0.48}, "net_spin_moment_μB_per_formula_unit": 1.49}, "without_it_on_the_same_k_points": {"sizes_of_spin_moments_μB": {"Zr": 0.21, "Ti": 1.13, "Ta": 0.22, "Nb": 0.48}, "net_spin_moment_μB_per_formula_unit": 1.52}, "list_of_orders": [{"order": "parallel spins", "energy_meV_per_magnetic_atom": 0}, {"order": "spins opposed in 5/6 of the Nb–Ti pairs at 3.37 Å and 1/3 of the Ti–Ti pairs at 4.76 Å (0.4 μB on Nb)", "energy_meV_per_magnetic_atom": 33}, {"order": "spins opposed in 2/3 of the Nb–Ti pairs at 3.37 Å and 2/3 of the Ti–Ti pairs at 4.76 Å (0.8 μB on Ti and 0.2 μB on Nb)", "energy_meV_per_magnetic_atom": 77}]}, "structure": {"cell": {"a": 6.737}, "sites": [["Zr", "4a", 0, 0, 0], ["Ti", "4c", 0.25, 0.25, 0.25], ["Ta", "4b", 0.5, 0.5, 0.5], ["Nb", "4d", 0.75, 0.75, 0.75]], "relaxed_in": "r²SCAN", "starting_structure": "a calculated one from the Alexandria database"}, "ground_state": {"method": "r²SCAN", "program": "dft", "energy_above_hull_meV_per_atom": 90}, "notes_on_the_results": {"notes": ["By their coarse meshes of k-points, the list's energies can be several meV off.", "The opposed moments on Nb are too small to count in the order's name, and over 0.5 μB they would make it ferrimagnetic.", "This is the lowest state found from nine collinear starts. The list's distances and energies, per Ti, are from rougher runs with fewer k-points, on the structure relaxed from parallel spins. With the two compared states relaxed and with the full k-points, the best other state of short period (spins opposed in 2/3 of the Nb–Ti pairs at 3.37 Å and 2/3 of Ti–Ti at 4.76 Å) lies 69 meV per Ti higher. An order that turns over less often, as with two layers up and two down, or unevenly, as with one spin in four, lies closer to parallel spins, at +40 meV per Ti with the full k-points, but isn't counted as the best other state. The list leaves out further states, from +80 up."]}}